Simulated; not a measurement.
{"formula": "La3Ru2Pd", "space_group": "P4/mmm", "property": "orbital make-up of the electronic states", "method": {"name": "r²SCAN, with Löwdin's projections of the states", "program": "our DFT code", "known_error": "In our tests on 61 crystals, our DFT code and VASP agreed within 0.05 eV on a centre and 1 point on a share nine times in ten, but another choice of orbitals often changes a share by 10 to 60% of itself, and typically moves a centre by 0.1 eV, or by 0.3 for an early metal's d and 0.7 for a metal's p."}, "notes": ["Our DFT code projects the states on free atoms' orbitals, made orthogonal by Löwdin's method, and our own script averages over energy, so counts and shares are approximate.", "A shell's centre is the mean energy of the middle 80% of its filled states, over all its element's atoms, and its marks are the means around their 10% and 90% points. Its count includes its share of the bonds, so a formally empty shell has one too.", "Energies are from the Fermi level, and states are counted down to −12 eV, or −17 for La 5d. A shell may have gaps between its marks, so its centre is a mean and needn't be a level. Weight in a distant band can pull a mark far out, and the centre too.", "Densities of states are of both spins, and are converged to about 5%, except beside narrow peaks and in dips. Those at the Fermi level are averaged over about 0.1 eV, so beside a steep edge they take in its tail.", "The rest of the states lies in shells that aren't named, such as most elements' outer s, or in no orbital, as between the atoms. Most metals' empty p shells aren't projected on, so their neighbours' counts and shares take in part of that weight.", "The d shell of La is wide enough to take in part of the neighbours' states, so its weight in the filled states and at the Fermi level can be too high.", "The f shell of La is empty in the free atom, so its count is mixed in from other states, and its weight in the filled states and at the Fermi level depends much on the projection."], "values": {"filled_shells": {"La 5d": {"electrons_per_atom": 2.2, "centre_eV": -2.05, "lower_mark_eV": -4.1, "upper_mark_eV": -0.6}, "La 4f": {"electrons_per_atom": 0.2, "centre_eV": -1.4, "lower_mark_eV": -2.9, "upper_mark_eV": -0.4}, "Ru 4d": {"electrons_per_atom": 7.4, "centre_eV": -1.47, "lower_mark_eV": -2.6, "upper_mark_eV": -0.6}, "Pd 4d": {"electrons_per_atom": 9.3, "centre_eV": -2.85, "lower_mark_eV": -3.4, "upper_mark_eV": -1.7}}, "states_at_the_fermi_level_per_eV_per_atom": 0.4, "mean_states_per_eV_per_atom_in_ranges_from_the_fermi_level": {"−1.5 to 0 eV": 1.41, "−0.3 to 0 eV": 0.6, "0 to 0.3 eV": 0.37, "0 to 1.5 eV": 0.63}, "shares_at_the_fermi_level_percent": {"Ru 4d": 40, "La 5d": 31, "La 4f": 5, "Pd 4d": 4, "the rest": 20}, "states_at_the_fermi_level_per_eV_per_atom_of_its_element": {"La 5d": 0.25, "La 4f": 0.039, "Ru 4d": 0.48, "Pd 4d": 0.1}}, "structure": {"cell": {"a": 3.511, "c": 11.211}, "sites": [["La", "1a", 0, 0, 0], ["La", "2g", 0, 0, 0.3232], ["Ru", "2h", 0.5, 0.5, 0.1642], ["Pd", "1d", 0.5, 0.5, 0.5]], "relaxed_in": "r²SCAN", "starting_structure": "a calculated one from the Alexandria database"}, "ground_state": {"method": "r²SCAN", "program": "our DFT code", "energy_above_hull_meV_per_atom": 107, "magnetic_order": "none"}, "notes_on_the_results": {"notes": ["Within 1.5 eV of the Fermi level the density of states, per eV and atom and averaged over about 0.1 eV, is highest (2.10) at −1.00 eV. Within 1.5 eV of the Fermi level it is lowest (0.37) at +0.20 eV."]}, "run_times": {"this_property": ["Our DFT code, r²SCAN single point with density of states (6 atoms, 400 k-points, 2,166-point k-mesh for the density of states): 25 s on 4 vCPUs (AMD EPYC)."]}}